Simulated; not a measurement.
{"formula": "NpPo", "space_group": "R-3m", "property": "orbital make-up of the electronic states", "method": {"name": "r²SCAN+rVV10, with Löwdin's projections of the states", "program": "our DFT code", "known_error": "In our tests on 61 crystals, our DFT code and VASP agreed within 0.05 eV on a centre and 1 point on a share nine times in ten, but another choice of orbitals often changes a share by 10 to 60% of itself, and typically moves a centre by 0.1 eV, or by 0.3 for an early metal's d and 0.7 for a metal's p."}, "notes": ["Our DFT code projects the states on free atoms' orbitals, made orthogonal by Löwdin's method, and our own script averages over energy, so counts and shares are approximate.", "A shell's centre is the mean energy of the middle 80% of its filled states, over all its element's atoms, and its marks are the means around their 10% and 90% points. Its count includes its share of the bonds, so a formally empty shell has one too.", "Energies are from the Fermi level, and states are counted down to −12 eV, or −17 for Np 6d and Po 6p. A shell may have gaps between its marks, so its centre is a mean and needn't be a level. Weight in a distant band can pull a mark far out, and the centre too.", "In reality the 5f states of Np are much changed by spin–orbit coupling and by correlation, which are left out, so their figures are only a rough guide.", "Densities of states are of both spins, and are converged to about 5%, except beside narrow peaks and in dips. Those at the Fermi level are averaged over about 0.1 eV, so beside a steep edge they take in its tail.", "The rest of the states lies in shells that aren't named, such as most elements' outer s, or in no orbital, as between the atoms. Most metals' empty p shells aren't projected on, so their neighbours' counts and shares take in part of that weight.", "The d shell of Np is wide enough to take in part of the neighbours' states, so its weight in the filled states and at the Fermi level can be too high.", "These states are calculated without spin–orbit coupling, which would split Po 6p.", "The remaining notes are on the crystal's structure and ground state.", "Three compounds that might be among its lowest competing phases, Np₅Po₃ (structure by analogy, space group P6_3/mcm, with 16 atoms in its primitive cell), Np₃Po₄ (structure by analogy, space group I-43d, with 14 atoms in its primitive cell) and Np₂Po₃ (structure by analogy, space group I-42d, with 40 atoms in its primitive cell), went uncalculated, so the energy above the hull may be too low.", "Nearly all the compounds of Po from which the hull is built are copies of like elements' compounds, so a missing competing phase is likelier than usual.", "A partly filled 5f shell has several states in r²SCAN, and a calculation can end in one that is up to 0.1 eV per atom above the lowest, with another gap and another ranking of the magnetic orders. In our tests, r²SCAN's volumes for metals with moments on uranium, plutonium or americium ran from 6% too small to 15% too large. An order of the 5f electrons can distort a crystal far more here than it really does: in our tests it strained a cubic one by 3.5%.", "The ground state's moments on neptunium are the spins alone, without the orbital moments that spin–orbit coupling brings. The real moments on neptunium, and their order, may be quite different, and in many such metals they vanish.", "DFT can miss strong correlation in the 5f bands of neptunium, so the real states at the Fermi level may be quite different.", "r²SCAN+rVV10 can give a metal moments that are too large, or that the real one lacks, and can choose the wrong order."], "structure": {"cell": {"a": 4.46, "c": 11.658}, "sites": [["Np", "3a", 0, 0, 0], ["Po", "3b", 0, 0, 0.5]], "relaxed_in": "r²SCAN+rVV10", "starting_structure": "a guess, made by putting other elements into another crystal's structure, with its cell estimated from like compounds, by learned potentials and a fit to DFT's volumes"}, "values": {"filled_shells": {"Np 6d": {"electrons_per_atom": 2.3, "centre_eV": -3.07, "lower_mark_eV": -9.6, "upper_mark_eV": -0.3}, "Np 5f": {"electrons_per_atom": 4.3, "centre_eV": -1.43, "lower_mark_eV": -1.9, "upper_mark_eV": -1.1}, "Po 6p": {"electrons_per_atom": 4.2, "centre_eV": -3.95, "lower_mark_eV": -5.2, "upper_mark_eV": -3.0}}, "states_at_the_fermi_level_per_eV_per_atom": 0.92, "mean_states_per_eV_per_atom_in_ranges_from_the_fermi_level": {"−1.5 to 0 eV": 1.44, "−0.3 to 0 eV": 0.74, "0 to 0.3 eV": 1.51, "0 to 1.5 eV": 1.69}, "shares_at_the_fermi_level_percent": {"Np 5f": 47, "Np 6d": 44, "Po 6p": 4, "the rest": 5}, "states_at_the_fermi_level_per_eV_per_atom_of_its_element": {"Np 6d": 0.81, "Np 5f": 0.86, "Po 6p": 0.073}}, "ground_state": {"method": "r²SCAN+rVV10", "program": "our DFT code", "energy_above_hull_meV_per_atom": 11, "magnetic_order": "antiferromagnetic"}, "notes_on_the_results": {"notes": ["Within 1.5 eV of the Fermi level the density of states, per eV and atom and averaged over about 0.1 eV, is highest (7.65) at −1.45 eV. It stays above half of that from −1.58 to −1.32 eV, which reaches beyond those 1.5 eV. Within 1.5 eV of the Fermi level it is lowest (0.19) at −0.95 eV.", "The remaining notes are on the crystal's structure and ground state.", "The crystal's relaxation began in space group Fm-3m with 2 atoms in the primitive cell, and didn't keep that symmetry."]}, "run_times": {"this_property": ["Our DFT code, r²SCAN+rVV10 single point with density of states (4 atoms, 9×9×9 k-mesh, 17×17×17 k-mesh for the density of states, spin-polarised): 37 s on 16 vCPUs (Intel Xeon)."]}}